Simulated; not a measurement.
{"formula": "TiRh2Pt", "space_group": "P4/mmm", "property": "orbital make-up of the electronic states", "method": {"name": "r²SCAN, with Löwdin's projections of the states", "program": "our DFT code", "known_error": "In our tests on 61 crystals, our DFT code and VASP agreed within 0.05 eV on a centre and 1 point on a share nine times in ten, but another choice of orbitals often changes a share by 10 to 60% of itself, and typically moves a centre by 0.1 eV, or by 0.3 for an early metal's d and 0.7 for a metal's p."}, "notes": ["Our DFT code projects the states on free atoms' orbitals, made orthogonal by Löwdin's method, and our own script averages over energy, so counts and shares are approximate.", "A shell's centre is the mean energy of the middle 80% of its filled states, over all its element's atoms, and its marks are the means around their 10% and 90% points. Its count includes its share of the bonds, so a formally empty shell has one too.", "Energies are from the Fermi level, and states are counted down to −12 eV, or −17 for Ti 3d. A shell may have gaps between its marks, so its centre is a mean and needn't be a level. Weight in a distant band can pull a mark far out, and the centre too.", "Densities of states are of both spins, and are converged to about 5%, except beside narrow peaks and in dips. Those at the Fermi level are averaged over about 0.1 eV, so beside a steep edge they take in its tail.", "The rest of the states lies in shells that aren't named, such as most elements' outer s, or in no orbital, as between the atoms. Most metals' empty p shells aren't projected on, so their neighbours' counts and shares take in part of that weight.", "These states are calculated without spin–orbit coupling, which would split Pt 5d."], "structure": {"cell": {"a": 3.869, "c": 3.808}, "sites": [["Ti", "1a", 0, 0, 0], ["Rh", "2e", 0, 0.5, 0.5], ["Pt", "1c", 0.5, 0.5, 0]], "relaxed_in": "r²SCAN", "starting_structure": "a calculated one from the Alexandria database"}, "values": {"filled_shells": {"Ti 3d": {"electrons_per_atom": 2.8, "centre_eV": -2.58, "lower_mark_eV": -5.4, "upper_mark_eV": -0.5}, "Rh 4d": {"electrons_per_atom": 8.2, "centre_eV": -2.85, "lower_mark_eV": -5.3, "upper_mark_eV": -0.9}, "Pt 5d": {"electrons_per_atom": 8.8, "centre_eV": -4.05, "lower_mark_eV": -5.7, "upper_mark_eV": -1.5}}, "states_at_the_fermi_level_per_eV_per_atom": 0.52, "mean_states_per_eV_per_atom_in_ranges_from_the_fermi_level": {"−1.5 to 0 eV": 1.0, "−0.3 to 0 eV": 0.58, "0 to 0.3 eV": 0.55, "0 to 1.5 eV": 0.69}, "shares_at_the_fermi_level_percent": {"Rh 4d": 56, "Pt 5d": 16, "Ti 3d": 15, "the rest": 14}, "states_at_the_fermi_level_per_eV_per_atom_of_its_element": {"Ti 3d": 0.3, "Rh 4d": 0.58, "Pt 5d": 0.34}}, "ground_state": {"method": "r²SCAN", "program": "our DFT code", "energy_above_hull_meV_per_atom": 0, "magnetic_order": "none"}, "notes_on_the_results": {"notes": ["Within 1.5 eV of the Fermi level the density of states, per eV and atom and averaged over about 0.1 eV, is highest (2.18) at the upper end of that range. Within 1.5 eV of the Fermi level it is lowest (0.20) at +1.00 eV."]}, "run_times": {"this_property": ["Our DFT code, r²SCAN single point with density of states (4 atoms, 9×9×9 k-mesh, 17×17×17 k-mesh for the density of states): 18 s on 4 vCPUs (AMD EPYC)."]}}